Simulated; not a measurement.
{"formula": "Ti2CrNi", "space_group": "P4/mmm", "property": "magnetic ordering temperature, exchange couplings and magnons", "method": {"name": "r²SCAN linear response, with a classical Monte Carlo", "program": "The DFT code and UppASD 6.0.2"}, "notes": ["The spins are turned slightly, with all the electrons free to relax, and the energy is mapped on E = −Σ J e·e over pairs of unit vectors, so a positive J favours parallel spins.", "The Curie–Weiss temperature is much rougher than an ordering temperature, and can have the wrong sign where couplings compete.", "A coupling's neighbours are the number of such pairs that an atom of its first site has, on average.", "The remaining notes are on the crystal's structure and ground state.", "r²SCAN puts the magnetic metals Cr, Fe and Co too low in energy beside many of their compounds, so one that has been made can seem unstable, most of all where that element is among its competing phases.", "r²SCAN can give a metal moments that are too large, or that the real one lacks, and can choose the wrong order."], "caution": "Some of these results are doubtful; see the notes after them.", "values": {"curie_temperature_K": 563, "mean_field_temperature_K": 822, "curie_weiss_temperature_K": 822, "model_keeps_the_order": true, "magnon_bandwidth_meV": 488, "mean_spins_by_hirshfeld_partitioning_μB": {"Cr": 1.48}, "chief_couplings": [{"pair": "Cr–Cr", "distance_Å": 3.02, "neighbours": 4, "J_meV": 42.0}, {"pair": "Cr–Cr", "distance_Å": 4.28, "neighbours": 4, "J_meV": 4.4}, {"pair": "Cr–Cr", "distance_Å": 6.05, "neighbours": 4, "J_meV": 2.7}, {"pair": "Cr–Cr", "distance_Å": 6.72, "neighbours": 8, "J_meV": 1.2}]}, "structure": {"cell": {"a": 3.024, "c": 6}, "sites": [["Ti", "2g", 0, 0, 0.2491], ["Cr", "1c", 0.5, 0.5, 0], ["Ni", "1d", 0.5, 0.5, 0.5]], "relaxed_in": "r²SCAN", "starting_structure": "a calculated one from the Alexandria database"}, "ground_state": {"method": "r²SCAN", "program": "dft", "energy_above_hull_meV_per_atom": 36, "magnetic_order": "ferromagnetic"}, "notes_on_the_results": {"notes": ["In this calculation it is a metal. The moments on Ti (0.37 μB) and Ni (0.17 μB) count as induced, and not as spins. Induced moments are by Hirshfeld's partitioning. The spins of Cr are given the atoms' own moments, by Hirshfeld's partitioning, since the DFT code's figure for the moment that turns with each is much smaller, or of the other sign. The magnons depend on that choice, and are rough.", "All of one atom's couplings add up to: Cr +213 meV. The model fades them out between 12 and 24 Å, and each sum is of the faded ones, though the chief couplings are given whole.", "In the model this order is stable against every small turn, so no spiral, canting or other order lies lower.", "The magnons are from linear spin-wave theory without anisotropy, and the stiffness D of ħω = Dq² is 1600 meV Å², the geometric mean of three principal values that run from 870 to 2200. That is an exchange stiffness A of 6.7 pJ/m. The stiffness is for the crystal's own net moment, which is 0.39 times the sum of the model's spins. With the two so far apart, neither stiffness is given as a value. The higher magnons would be broadened by the electrons' spin flips.", "The response is on a k-mesh of 1,728 points, with a smearing of 0.1 eV.", "A metal's distant couplings converge slowly. In our test on 142 metals of up to 16 atoms, by the force theorem, a k-mesh 1.5 times as fine, with the couplings faded out by 36 Å, changed the mean-field temperature by a median 1%. It changed those stiffnesses and magnon speeds that we would give as values by a median 3%, and one in ten by over 14%, and it reversed the order's stability against small turns in 9 of the metals."]}, "run_times": {"this_property": ["r²SCAN single point (4 atoms, 294 k-points, spin-polarised, light settings): 6 s on 4 vCPUs (AMD EPYC).", "r²SCAN single point with exchange couplings (4 atoms, 1,728 k-points, spin-polarised): 3.0 min on 4 vCPUs (Intel Xeon).", "UppASD, classical Heisenberg Monte Carlo temperature scan with the model's ground state and spin waves (1 spin and 516 couplings per cell, supercells of some thousands of spins): 7.9 min on 2 vCPUs (AMD EPYC).", "Together these used 28 vCPU-minutes."]}}